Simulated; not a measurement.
{"formula": "BaMgP2O7", "space_group": "P2_1/c", "property": "Seebeck coefficient against doping and temperature", "of": {"carriers": "electrons"}, "method": {"name": "Boltzmann equation at a constant relaxation time, on HSE06's bands with spin–orbit coupling, as our own script fitted them to its levels and r²SCAN's", "program": "The DFT code and BoltzTraP2 26.3.1", "known_error": "In our only tests with gaps over 1 eV in r²SCAN, on three oxides and TiCoSb, whose gaps reach 2.2 eV, it fell short of all 14 measured coefficients, typically by a third. Our checks add no k-points between the lines that a note describes, so a value can occasionally be off by several times what they show, above all where many bands cross near an edge, as in a supercell."}, "notes": ["Each mass is that of one parabolic band with as many electrons and the same conductivity or Seebeck coefficient.", "The values without an axis are for grains of all orientations side by side. In so low a symmetry the axes are the conductivity's principal ones, which are found anew at each doping and temperature.", "While one sign of carrier conducts, the coefficient depends on how the relaxation time changes with energy, and not on its length. The second set of values has scattering in proportion to the density of states, which in doped crystals missed measurements by more, nearly always falling short, and sometimes had the wrong sign.", "The highest power factor is sought among the dopings of 10¹⁷ to 10²¹ per cm³ that give the coefficient the carriers' own sign, and leave the Fermi level within 0.5 eV of the gap.", "Doping only moves the Fermi level in the static crystal's bands, which is crude at 10²¹ per cm³. Phonon drag and polarons are left out, and whether the crystal can be so doped or so heated isn't calculated.", "The remaining notes are on the crystal's structure and ground state.", "The gap in r²SCAN is typically 20 to 30% too narrow, by our tests."], "caution": "Some of these results are doubtful; see the notes after them.", "values": {"net_doping_per_cm3": [1e+18, 1e+19, 1e+20, 1e+21], "seebeck_coefficient_microvolt_per_K": {"300 K": [-406, -215, -70, null], "600 K": [-496, -300, -126, null], "900 K": [-549, -352, -168, null]}, "seebeck_coefficient_with_scattering_by_density_of_states_microvolt_per_K": {"300 K": [-361, -174, -45, null], "600 K": [-449, -254, -88, null], "900 K": [-500, -303, -124, null]}, "seebeck_coefficient_by_axis_microvolt_per_K": {"best conducting": {"300 K": [-406, -215, -70, null], "600 K": [-497, -301, -127, null], "900 K": [-550, -354, -169, null]}, "second": {"300 K": [-406, -215, -69, null], "600 K": [-496, -300, -125, null], "900 K": [-549, -352, -167, null]}, "third": {"300 K": [-406, -215, -69, null], "600 K": [-495, -300, -125, null], "900 K": [-549, -352, -168, null]}}, "conductivity_over_relaxation_time_1e18_per_ohm_m_s": {"300 K": [0.055, 0.55, 5.2, null], "600 K": [0.053, 0.53, 5.2, null], "900 K": [0.052, 0.52, 5.0, null]}, "conductivity_over_relaxation_time_by_axis_1e18_per_ohm_m_s": {"best conducting": {"300 K": [0.061, 0.61, 5.9, null], "600 K": [0.059, 0.59, 5.8, null], "900 K": [0.058, 0.58, 5.6, null]}, "second": {"300 K": [0.052, 0.52, 5.0, null], "600 K": [0.051, 0.51, 4.9, null], "900 K": [0.049, 0.49, 4.8, null]}, "third": {"300 K": [0.051, 0.51, 4.9, null], "600 K": [0.05, 0.5, 4.8, null], "900 K": [0.048, 0.48, 4.6, null]}}, "fermi_level_above_the_conduction_band_bottom_eV": {"300 K": [-0.06, 0.01, 0.15, null], "600 K": [-0.17, -0.04, 0.13, null], "900 K": [-0.3, -0.12, 0.11, null]}, "conductivity_mass_in_electron_masses": {"300 K": [0.51, 0.52, 0.54, null], "600 K": [0.53, 0.53, 0.55, null], "900 K": [0.54, 0.55, 0.56, null]}, "seebeck_mass_in_electron_masses": {"300 K": [0.51, 0.51, 0.52, null], "600 K": [0.51, 0.51, 0.52, null], "900 K": [0.51, 0.52, 0.52, null]}, "highest_power_factor_over_relaxation_time_1e10_W_per_m_K2_s": {"300 K": 3.0, "600 K": 8.2, "900 K": 15}, "doping_at_that_power_factor_per_cm3": {"300 K": 3e+19, "600 K": 9e+19, "900 K": 2e+20}, "seebeck_coefficient_at_that_power_factor_microvolt_per_K": {"300 K": -129, "600 K": -136, "900 K": -139}, "gap_of_these_bands_eV": 7.29}, "structure": {"cell": {"a": 5.494, "b": 8.567, "c": 13.722, "beta": 112.14}, "sites": [["Ba", "4e", 0.0569, 0.3737, 0.2967], ["Mg", "4e", 0.3339, 0.1643, 0.1243], ["P", "4e", 0.3047, 0.6848, 0.5182], ["P", "4e", 0.3978, 0.5615, 0.1683], ["O", "4e", 0.0664, 0.655, 0.4189], ["O", "4e", 0.2543, 0.6423, 0.0554], ["O", "4e", 0.2934, 0.6353, 0.2471], ["O", "4e", 0.3094, 0.0978, 0.2917], ["O", "4e", 0.3266, 0.5774, 0.6095], ["O", "4e", 0.3244, 0.1084, 0.6531], ["O", "4e", 0.4385, 0.1888, 0.9997]], "relaxed_in": "r²SCAN", "starting_structure": "a measured one from the Crystallography Open Database"}, "ground_state": {"method": "r²SCAN", "program": "dft", "energy_above_hull_meV_per_atom": 0, "magnetic_order": "none"}, "notes_on_the_results": {"notes": ["The bands are r²SCAN's, corrected by a fit to HSE06's own levels at 34 k-points. Near the edges the fit misses a point that is left out of it by about 1 meV, on average.", "The bands have a gap of 7.29 eV, against a gap of 6.18 eV in r²SCAN with spin–orbit coupling.", "The sums count the calculated bands' states within 1.2 eV of the band edges, with BoltzTraP2's limit on the Fermi function's argument (fd._FD_XMAX) set to 60. For the second set, our script finds the mean squared velocity at each energy in bins of 0.005 meV, on up to eight randomly shifted k-meshes.", "BoltzTraP2 interpolated the bands from 520 k-points that symmetry leaves distinct, and misses further points near the edges by about 1 meV. The crystal's lattice planes lie up to 12.7 Å apart, so each k-point near a band edge was put on a line of 16 across the zone, at right angles to those planes. As a check, the sums were repeated with lines of half as many, and with a Fourier series that is smoother from one line to the next, each time with other random shifts. That changes the given tables of Seebeck coefficients and conductivities by 1% or less, with a coefficient's size taken as at least 86 μV/K and at most 500.", "A null Seebeck coefficient at one doping is where the Fermi level would lie over 0.5 eV beyond the gap, which wasn't calculated."]}, "run_times": {"this_property": ["r²SCAN+SOC single point with band energies, 6 runs (44 atoms, 20 k-points): from 41 s (bands at 4 k-points) to 2.7 min (bands at 45 k-points) on 16 vCPUs (Intel Xeon), summing to 8.4 min.", "Gaussian-process model of a hybrid's correction to the bands, 3 runs: 1 to 2 s each on 4 vCPUs (AMD EPYC), summing to 4 s.", "HSE06+SOC single point with band energies, 5 runs (44 atoms, 6 k-points, bands at 6 k-points, light settings): 3.5 to 6.2 min each on 32 vCPUs (Intel Xeon), summing to 22 min.", "r²SCAN+SOC single point with band energies, 8 runs (44 atoms, 20 k-points): from 1.8 min (bands at 52 k-points) to 5.2 min (bands at 51 k-points) on 16 vCPUs (Intel Xeon), summing to 21 min.", "BoltzTraP2, band interpolation and Boltzmann transport, 3 runs (44 atoms, 28 bands): from 31 s (264 irreducible k-points) to 39 s (520 irreducible k-points) on 4 vCPUs (AMD EPYC), summing to 1.8 min.", "Together these used 20 vCPU-hours."]}}